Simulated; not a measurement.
{"film": "amorphous In–Ga–Zn oxide (In:Ga:Zn = 3:1:1)", "defect": "an oxygen vacancy", "method": "Plane-wave PAW DFT in VASP 6.6.1, with the potentials In_d, Ga_d_GW, Zn, O and H, at 450 eV, in a periodic amorphous cell of about 72 metal atoms, made self-consistent at the one k-point (¼, ¼, ¼). Each run begins with a rough one in PBEsol, which in a charged cell gives a BRMIX warning, as it starts from neutral atoms. Every run is a single point at a structure that r²SCAN relaxed in our DFT code, in a cell that a learned potential had quenched. A defect's structure is a minimum from a search about one site. It needn't be the lowest there, nor its charge the stable one. The cell has one defect for about 100 O, and a uniform background cancels any charge. Its O are matched to the perfect film's by the least movement, which also names any vacant site, and a distance from the defect is from the nearest of that site and its H. r²SCAN and LAK are meta-GGAs, and HSE06 is a screened hybrid. A shift is a core electron's binding energy, as XPS sees it, less its element's mean in the perfect cell. An initial-state shift has no hole, and is that of the depth of r²SCAN's 1s level, for the metals too. A shift with the hole comes from the cost in total energy of taking an electron from one atom's O 1s, In 3d, Ga 2p or Zn 2p shell and out of the cell, while the valence electrons relax, without spin, and the atoms and the other core electrons are held. That cost less the 1s level's depth is set against its mean over eight O, or two atoms of that metal, drawn at random from the perfect cell, and the difference is added to the initial-state shift. A defect's cell is aligned with the perfect one on the levels of the half of the atoms that lie furthest from the defect. The atoms described are any hydroxyl's O, the nearest metal to any H on metal and, where electrons are trapped, the nearby metal or pair of metals whose spheres gain most s electrons in r²SCAN. Beside an H, those must also match the metals that hold the electrons in our DFT code. If that leaves no O or no metal, the most changed one is added, which is that within 4 Å whose 1s level the defect moves most, up or down. In, Ga and Zn count as bonded to O within 2.65, 2.35 and 2.5 Å, and to H within 2.45, 2.2 and 2.25, and H to O within 1.3.", "film's_making": "The film is modelled by 8 cubic, periodic and stoichiometric cells of 168 atoms, with no surface and no hydrogen of their own. A learned potential cooled each from a melt, at 10 K/ps from 1,900 to 700 K, at no pressure. r²SCAN relaxed the cells to zero pressure, though a cube keeps a shear stress of about 1 GPa, and aged them: it put a vacancy (neutral, and +2) or a proton at each O, or a hydride beside each metal atom, relaxed, undid that and relaxed again, and kept any form that was over 0.04 eV lower with no O–O or metal–metal bond. A wider search can still find lower ones. A sputtered or ALD film isn't made so, and its structure may differ.", "known_errors": "An initial-state shift can have the wrong sign beside a defect: in our first 450 or so defects, r²SCAN's hole added 0.4 to 1.0 eV at a hydroxyl, and took 0.3 to 1.0 eV from a metal with trapped electrons, 0.2 ± 0.1 from a hydride's metal and 0.1 ± 0.2 from an O beside a vacancy. Beside a charged defect that was alone, with no free carriers, the shifts would be roughly 0.2 eV higher for each positive charge and lower for each negative one, which can be 100% of them, and that isn't added. The few drawn atoms leave the zero of the shifts with a hole unsure by about 0.04 eV, or 8% of a shift of 0.5 eV. In five defects' cells, a cutoff of 600 eV or four k-points moved r²SCAN's shifts by at most 0.01 eV, or 2% of their mean size. Between gases, such shifts were within about 5% of those of PySCF with all electrons, though each metal had only two or three gases. No larger cell was tried, and no second code has repeated a film.", "lab_check": "Against hydroxyls' measured O 1s shifts in eight crystalline hydroxides and oxyhydroxides, r²SCAN's were 14% (0.16 eV) off on average, mostly too small, which passes our bar of 25%. LAK's and HSE06's were 12% off. In amorphous InGaZnO₄, ZnGa₂O₄ and ZnAl₂O₄, seven separations of O 1s from a metal's line, less the same in that metal's own oxide, were 92% (0.23 eV) off in r²SCAN, which misses that bar, though the sources themselves scatter by 0.1 to 0.3 eV. The shifts of metal–metal bonds in GaSe and InSe had the right sign and were 33% too small, but are too few for a test. No shift at a vacancy or a hydride was checked.", "series": "XPS shifts: oxygen vacancies in amorphous In–Ga–Zn oxide (In:Ga:Zn = 3:1:1)", "cell": {"name": "cell 6, site 152", "atoms_with_no_defect": "In42 Ga14 Zn14 O98", "side_Å": 13.04, "film's_density_g/cm³": 6.27}, "charge": "0", "metals_about_the_vacant_site_in_the_perfect_film": "In2Zn2", "atoms_within_4_Å_of_the_defect_or_described_below,_by_their_numbers_in_this_cell,_xyz_in_Å": "the vacant site: 0.00 0.00 0.00; Zn 68: 0.18 -1.45 0.67; Zn 65: -0.71 1.02 1.29; In 25: 1.24 1.18 -0.67; O 92: -1.61 -1.76 -0.10; O 150: -0.20 0.75 -2.38; In 34: -1.47 -0.82 -1.91; O 139: 0.86 2.34 1.37; O 91: -2.07 2.24 0.66; O 133: 1.10 -2.98 -0.39; O 89: -1.54 0.39 2.94; O 164: 3.28 0.73 -0.24; O 136: -0.06 -2.35 2.42; O 117: 2.00 -1.28 -2.50; O 124: 0.61 3.29 -1.28; Zn 67: -1.00 2.72 -2.23; O 80: 1.53 0.02 3.42; O 126: -3.41 0.01 -1.68; Zn 56: -3.47 1.60 -0.44; Zn 57: -3.42 -1.87 0.51; O 128: 2.34 1.76 -2.69", "about_this_form": ["In r²SCAN this form's highest filled level lies 0.3 to 0.7 eV under the conduction edge. "], "atoms": [{"line": "O 1s of atom 92", "is": "the most changed O within 4 Å", "neighbours_(and_how_many_O_each_metal_has)": "Zn at 1.91 Å (4 O), Zn at 1.97 Å (3 O), In at 2.04 Å (4 O)", "from_the_defect_Å": 2.39, "in_the_perfect_film": "Zn at 1.88 Å (4 O), Zn at 1.97 Å (4 O), In at 2.09 Å (5 O)", "moved_from_there_Å": 0.39, "initial-state_shift_in_r²SCAN_eV": -0.14, "of_which_the_change_from_the_perfect_film_eV": 0.52, "shift_with_the_hole_eV": {"r²SCAN": -0.41, "LAK": -0.45, "HSE06": -0.46}}, {"line": "In 3d of atom 25", "is": "a metal with a share of the trapped electrons", "neighbours": "O at 2.14, 2.27, 2.28, 2.37 and 2.38 Å; nearest metal Zn at 2.76 Å", "from_the_defect_Å": 1.83, "in_the_perfect_film": "O at 2.09, 2.15, 2.18, 2.26, 2.35 and 2.37 Å; nearest metal Zn at 3.02 Å", "moved_from_there_Å": 0.27, "s_electrons_gained_in_r²SCAN": 0.07, "initial-state_shift_in_r²SCAN_eV": 0.47, "of_which_the_change_from_the_perfect_film_eV": 0.31, "shift_with_the_hole_eV": {"r²SCAN": -0.14, "LAK": -0.12, "HSE06": -0.2}}], "other_atoms_within_4_Å": {"columns": "the atom (and its neighbours), its distance from the defect in Å, its initial-state shift in r²SCAN, and the change in that from the perfect film, in eV", "rows": ["Zn 68 (3 O, was 4 O) 1.61 0.69 0.80", "Zn 65 (3 O, was 4 O) 1.79 0.77 0.91", "O 150 (In3Zn) 2.50 0.22 0.43", "In 34 (4 O, was 5 O) 2.55 0.16 0.25", "O 139 (In3Zn) 2.84 -0.03 0.02", "O 91 (GaZn2) 3.12 -0.28 0.08", "O 133 (InZn3) 3.20 0.51 -0.04", "O 89 (In3Zn) 3.34 0.25 -0.02", "O 164 (In2Ga) 3.37 0.08 -0.14", "O 136 (In3Zn) 3.38 -0.03 -0.07", "O 117 (In2Zn) 3.45 -0.17 -0.05", "O 124 (In3Zn) 3.58 -0.07 -0.03", "Zn 67 (4 O) 3.66 0.10 0.10", "O 80 (In2Ga) 3.75 0.24 0.03", "O 126 (In3Zn) 3.80 0.36 -0.03", "Zn 56 (4 O) 3.85 -0.33 0.00", "Zn 57 (4 O) 3.93 0.05 0.12", "O 128 (In4) 3.98 0.01 -0.16"]}, "initial-state_shifts_in_r²SCAN_of_the_cell's_97_O": {"mean_change_from_the_perfect_film_of_the_13_within_4_Å_eV": 0.04, "greatest_eV": {"here": 0.79, "at_the_same_sites_in_the_perfect_film": 0.77}, "number_over_+0.8_eV": {"here": 0, "at_the_same_sites_in_the_perfect_film": 0}}, "mean_seconds_for_one_hole_on_16_vCPUs,_with_the_last_two_starting_from_r²SCAN's_orbitals": {"the start in PBEsol": 252, "r²SCAN": 366, "LAK": 442, "HSE06": 2576}, "run_times": ["r²SCAN ground state, with core levels and field gradients, in VASP, 2 runs (167 to 168 atoms): 592 to 889 s each on 16 vCPUs (AMD EPYC, Intel Xeon).", "single points with a core hole in r²SCAN, then LAK, then HSE06, in VASP, 2 runs (167 atoms): 3,376 to 3,902 s each on 16 vCPUs (Intel Xeon).", "LAK ground state, with core levels and field gradients, in VASP (167 atoms): 1,101 s on 16 vCPUs (AMD EPYC).", "HSE06 ground state, with core levels and field gradients, in VASP (167 atoms): 3,267 s on 16 vCPUs (Intel Xeon)."]}